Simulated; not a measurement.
{"formula": "Ga4SbAs3", "space_group": "P-43m", "property": "quasiparticle band gap", "method": {"name": "G₀W₀ from r²SCAN, without phonons or spin–orbit coupling, but for the values that name the coupling", "program": "dft", "known_error": "In our tests on 16 semiconductors with heavy atoms, none an oxide, G₀W₀ from r²SCAN missed the measured band gap by 0.2 eV on average without spin–orbit coupling, and by 0.13 with it."}, "notes": ["For the gap with spin–orbit coupling, each band edge is moved as the coupling moves it in r²SCAN.", "The DFT code gives the quasiparticle levels, and our own scripts extrapolate them in plane waves and k-points and interpolate them onto a denser mesh of k-points.", "The remaining notes are on the crystal's structure and ground state.", "The ground state's two gaps alone don't show whether spin–orbit coupling has inverted the bands."], "structure": {"cell": {"a": 5.764}, "sites": [["Ga", "4e", 0.2584, 0.2584, 0.2584], ["Sb", "1a", 0, 0, 0], ["As", "3c", 0, 0.5, 0.5]], "relaxed_in": "r²SCAN+rVV10", "starting_structure": "an ordered model of a disordered alloy, made by putting other elements into a structure from the Materials Project or the Crystallography Open Database and relaxing it with the learned potential PET-OMat"}, "values": {"band_gap_eV": 0.9, "gap_type": "direct", "valence_top_at": "Γ", "conduction_bottom_at": "Γ", "least_direct_gap_eV": 0.9, "numerical_error_eV": 0.06, "quasiparticle_weight_at_valence_top": 0.76, "quasiparticle_weight_at_conduction_bottom": 0.77, "gap_between_the_same_states_in_r²SCAN_eV": 0.49, "gap_between_the_same_states_with_bare_exchange_eV": 5.2, "band_gap_with_spin_orbit_eV": 0.76, "least_direct_gap_with_spin_orbit_eV": 0.76}, "measured": ["Measured on GaAs0.75Sb0.25 (alloy, F-43m): band gap 1.08 eV (film, 300 K, photoemission)."], "ground_state": {"method": "r²SCAN+rVV10", "program": "dft", "energy_above_hull_meV_per_atom": 29, "band_gap_eV": 0.46, "band_gap_with_spin_orbit_eV": 0.32, "magnetic_order": "none"}, "notes_on_the_results": {"notes": ["G₀W₀ starts from r²SCAN without rVV10, whose gap on this structure is 0.49 eV.", "On 128 k-points, with the screening and the empty bands cut off at 100 eV, G₀W₀'s gap is an unconverged 0.93 eV. Extrapolating the mesh, from 54 and 128 points, changes that by +0.03 eV. Extrapolating the basis, by runs with harder PAW files and cutoffs of up to 260 eV on a coarser mesh, and by a remainder that is fitted to higher cutoffs in small cells, changes it by −0.06 eV. The numerical error is about ±0.06 eV, mostly from the basis."]}, "run_times": {"this_property": ["G₀W₀@r²SCAN quasiparticle energies with their ground state, 6 runs (8 atoms): from 7 s (2 k-points, 491 bands, 100 eV screening cutoff) to 49 s (2 k-points, 1,898 bands, 260 eV screening cutoff) on 4 vCPUs (AMD EPYC), summing to 2.7 min.", "G₀W₀@r²SCAN quasiparticle energies with their ground state (8 atoms, 128 k-points, 491 bands, 100 eV screening cutoff): 33 s on 16 vCPUs (AMD EPYC).", "r²SCAN+rVV10 single point with band energies, 2 runs (8 atoms, 128 k-points, bands at 8 k-points): 8 to 13 s each on 4 vCPUs.", "r²SCAN single point, 2 runs (8 atoms): 6 s (54 k-points) and 8 s (256 k-points) on 4 vCPUs (AMD EPYC).", "r²SCAN single point with band energies, 2 runs (8 atoms, 128 k-points): 7 s (bands at 2 k-points) and 14 s (bands at 48 k-points) on 4 vCPUs (AMD EPYC).", "r²SCAN+SOC single point with band energies (8 atoms, 5×5×5 k-mesh, with a search for the band edges over many further k-points): 8 s on 16 vCPUs (AMD EPYC).", "Together these used 25 vCPU-minutes."]}}